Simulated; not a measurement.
{"formula": "LaBiO3", "space_group": "R3c", "property": "orbital make-up of the electronic states", "method": {"name": "r²SCAN, with Löwdin's projections of the states", "program": "our DFT code", "known_error": "In our tests on 61 crystals, our DFT code and VASP agreed within 0.05 eV on a centre and 1 point on a share nine times in ten, but another choice of orbitals often changes a share by 10 to 60% of itself, and typically moves a centre by 0.1 eV, or by 0.3 for an early metal's d and 0.7 for a metal's p."}, "notes": ["Our DFT code projects the states on free atoms' orbitals, made orthogonal by Löwdin's method, and our own script averages over energy, so counts and shares are approximate.", "A shell's centre is the mean energy of the middle 80% of its filled states, over all its element's atoms, and its marks are the means around their 10% and 90% points. Its count includes its share of the bonds, so a formally empty shell has one too.", "What a shell has below the lowest energy that is counted, as in the 2s bands of N, O and F, is left out, so its count can be short.", "Energies are from the valence-band top, and states are counted down to −12 eV, or −17 for Bi 6s. A shell may have gaps between its marks, so its centre is a mean and needn't be a level. Weight in a distant band can pull a mark far out, and the centre too.", "The shares of the highest filled and the lowest empty state are means over any states that are degenerate with them. Those within 0.3 eV can differ, since a flatter band nearby can outweigh that state.", "The rest of the states lies in shells that aren't named, such as most elements' outer s, or in no orbital, as between the atoms. Most metals' empty p shells aren't projected on, so their neighbours' counts and shares take in part of that weight.", "The d shell of La is wide enough to take in part of the neighbours' states, so its weight in the filled states can be too high.", "The f shell of La is empty in the free atom, so its count is mixed in from other states, and its weight in the filled states depends much on the projection.", "r²SCAN puts the empty f levels of La too low, so their share of the lowest empty states can be too high.", "These states are calculated without spin–orbit coupling, which would split Bi 6p.", "The remaining notes are on the crystal's structure and ground state.", "With spin–orbit coupling a gap in r²SCAN is usually too narrow, so it needn't be nearer the real one than the gap without."], "values": {"filled_shells": {"La 5d": {"electrons_per_atom": 1.2, "centre_eV": -2.42, "lower_mark_eV": -4.7, "upper_mark_eV": -1.0}, "La 4f": {"electrons_per_atom": 0.2, "centre_eV": -1.53, "lower_mark_eV": -3.3, "upper_mark_eV": -0.2}, "Bi 6s": {"electrons_per_atom": 1.7, "centre_eV": -7.94, "lower_mark_eV": -9.5, "upper_mark_eV": -0.5}, "Bi 6p": {"electrons_per_atom": 1.4, "centre_eV": -3.14, "lower_mark_eV": -4.0, "upper_mark_eV": -1.2}, "O 2p": {"electrons_per_atom": 4.9, "centre_eV": -1.84, "lower_mark_eV": -3.7, "upper_mark_eV": -0.5}}, "shares_within_0.3_eV_of_the_valence_band_top_percent": {"O 2p": 76, "Bi 6s": 12, "Bi 6p": 4, "La 5d": 3, "La 4f": 2, "the rest": 3}, "shares_within_0.3_eV_of_the_conduction_band_bottom_percent": {"Bi 6p": 45, "La 5d": 15, "O 2p": 14, "La 4f": 7, "Bi 6s": 1, "the rest": 19}, "shares_of_the_highest_filled_state_percent": {"O 2p": 75, "Bi 6s": 13, "Bi 6p": 5, "La 4f": 3, "La 5d": 1, "the rest": 3}, "shares_of_the_lowest_empty_state_percent": {"Bi 6p": 43, "O 2p": 16, "La 5d": 13, "La 4f": 6, "the rest": 23}}, "structure": {"cell": {"a": 6.343, "c": 14.748}, "sites": [["La", "6a", 0, 0, 0], ["Bi", "6a", 0, 0, 0.2247], ["O", "18b", 0.0137, 0.27, 0.1279]], "relaxed_in": "r²SCAN", "starting_structure": "a calculated one from the Materials Project"}, "ground_state": {"method": "r²SCAN", "program": "our DFT code", "energy_above_hull_meV_per_atom": 83, "magnetic_order": "none"}, "notes_on_the_results": {"notes": ["The remaining notes are on the crystal's structure and ground state.", "Without spin–orbit coupling, a wide gap in r²SCAN of an oxide of Bi is typically within about 10% of the measured edge of absorption."]}, "run_times": {"this_property": ["Our DFT code, r²SCAN single point with density of states (10 atoms, 5×5×5 k-mesh, 11×11×11 k-mesh for the density of states): 13 s on 16 vCPUs (AMD EPYC)."]}}